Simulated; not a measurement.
{"title": "The residual resistivity of NbSi2 (C40) with vacancies on sites of Nb, 3.2 for each 100 of all its sites, which is 10% of its Nb sites", "composition, at.%": {"Nb": 31.1, "Si": 68.9}, "the perfect crystal": "NbSi2 (C40), P6_222 (180)", "series": ["The residual resistivity of NbSi2 (C40) with vacancies on sites of Nb", "The residual resistivity of NbSi2 (C40) with defects, about 3 for each 100 of all the crystal's sites", "The residual resistivity of silicides with vacancies on sites of the other element, about 3 for each 100 of all the crystal's sites"], "method": "The Kubo–Greenwood formula, summed by our own script on the levels and velocities of plane-wave PAW DFT in VASP 6.6.1, in r²SCAN, PBEsol and LDA, all on structures that PBEsol relaxed at 400 eV on 2×2×2 k-points. Each method has one self-consistent run on each cell, on 8 other inequivalent k-points, at 400 eV, with a Gaussian smearing of 0.1 eV and the PBE PAW datasets Si and Nb_pv. The runs have no spin, and no moments were tried. A periodic cell conducts perfectly by itself, so each one's conductivity, as a mean over directions, was summed with an added scattering rate η of 0.1 to 0.5 eV (a Lorentzian's half width), and fitted to 1/(ρ + aη) + cη. The result is the cells' mean ρ, and the extrapolation is our own. The atoms are at rest, so it leaves out phonons, as well as grain boundaries, surfaces, spin–orbit coupling and localisation beyond the cell.", "structures found by": "Three supercells of different shapes each had 63 Nb and 126 Si sites. In each, 6 random Nb atoms were taken out. Each cell was shaken and relaxed on the learned potential PET-MAD, and PBEsol then relaxed its atoms and its cell. The disorder is frozen in, and wasn't annealed. We didn't calculate whether the crystal would hold so much, or would hold it in this form, so a real film may instead have other defects, clusters or a second phase.", "our tests": "We compared about 680 of our results with about 3 defects for each 100 sites, in PBEsol, with the dilute limit by another method and program, which they needn't match exactly. In hosts with ample carriers, about 530 defects with no spin gave a median of 0.99 times that limit, with four fifths between 0.78 and 1.22 times, and all between 0.3 and 2.5. Another 70 weak scatterers, whose limit is under 5 µΩ·cm, gave 0.8 to 2.3 times, and 34 that were run with spin 0.2 to 1.9. In semimetals and other hosts with few carriers, 46 gave 0.1 to 3.3 times. That leaves out the cases that we call unresolved and ten whose guests lay in another place, and no larger amount was compared. The functionals share these errors, so their spread is no bound on them.", "lab check": "This method narrowly passed its lab check on crystals. r²SCAN (or PBEsol, for three with moments) was off by a factor of 1.32 on average, where our limit for passing is 1.35, against the measured residual resistivities of 21 crystals with 2 to 26% of vacancies or solutes. It gave 0.6 to 1.3 times the measured value, but 3.5 times for one nitride whose perfect crystal is unstable. It put in the right order all ten pairs that differ only in amount, and whose measured values differ by over 20%. None had interstitials or exchanged atoms, and none was of NiAl, TiN, Ru, Mo, Rh or Ir.", "results": {"r²SCAN": {"the residual resistivity, in µΩ·cm": 170, "the same from each cell alone, µΩ·cm": [161, 145, 203], "the same from η of 0.2 to 0.6 eV, µΩ·cm": 177, "the same for the perfect crystal, which should give zero, µΩ·cm": 6.4, "states at the Fermi level, per eV and atom": 0.28, "the perfect crystal's states there": 0.37}, "PBEsol": {"the residual resistivity, in µΩ·cm": 173, "the same from each cell alone, µΩ·cm": [163, 150, 206], "the same from η of 0.2 to 0.6 eV, µΩ·cm": 179, "the same for the perfect crystal, which should give zero, µΩ·cm": 7.4, "states at the Fermi level, per eV and atom": 0.3, "the perfect crystal's states there": 0.4}, "LDA": {"the residual resistivity, in µΩ·cm": 173, "the same from each cell alone, µΩ·cm": [163, 150, 206], "the same from η of 0.2 to 0.6 eV, µΩ·cm": 180, "the same for the perfect crystal, which should give zero, µΩ·cm": 7.4, "states at the Fermi level, per eV and atom": 0.3, "the perfect crystal's states there": 0.4}}, "the methods' range, as % of their mean": 2, "the resistivity over the number of defects for each 100 of all the sites, µΩ·cm": {"r²SCAN": 54, "PBEsol": 54, "LDA": 54}, "each element's rough share of the states at the Fermi level within the atoms' spheres, in r²SCAN, %": {"Nb": 80, "Si": 20}, "the relaxed cells, in PBEsol": {"density, g/cm³": 5.43, "the perfect crystal's density, g/cm³": 5.71, "swelling over the perfect crystal with as many sites, % by volume (unsure by 0.5 points or more)": -0.9, "the largest principal strain of any cell against the perfect crystal, at equal volumes, % (unsure by up to 2 points)": 0.4, "rms move of the atoms from their sites, Å": 0.07, "shortest and typical distance from an atom of the first element to the nearest of the second, Å": {"Nb–Nb": [3.17, 3.21], "Nb–Si": [2.56, 2.6], "Si–Si": [2.45, 2.55]}}, "the first cell": {"vectors, Å": [[-11.864, 4.121, 0.001], [2.373, 4.116, -13.176], [-7.111, -12.345, -6.586]], "atoms, Å": [["Si", -9.58, -1.41, -16.4], ["Si", -13.08, -0.67, -14.27], ["Si", -13.03, -4.87, -5.58], ["Si", -11.8, -2.7, -16.38], ["Si", -8.27, -3.44, -14.26], ["Si", -13.07, -7.44, -5.55], ["Si", -7.12, -5.45, -9.88], ["Si", -10.82, -4.8, -7.66], ["Si", -8.25, -4.76, -12.08], ["Si", -9.51, -6.9, -9.87], ["Si", -5.87, -7.58, -7.67], ["Si", -8.35, -7.56, -12.08], ["Si", -4.73, -1.31, -16.46], ["Si", -8.41, -0.7, -14.27], ["Si", -8.26, -4.79, -5.48], ["Si", -7.1, -2.82, -16.45], ["Si", -3.63, -3.39, -14.27], ["Si", -8.22, -7.59, -5.42], ["Si", -9.55, -1.32, -9.9], ["Si", -13.11, -0.67, -7.71], ["Si", -10.7, -0.77, -12.15], ["Si", -11.94, -2.89, -9.91], ["Si", -8.3, -3.47, -7.68], ["Si", -10.69, -3.32, -12.16], ["Si", -9.49, -1.32, -3.29], ["Si", -10.74, 3.44, -14.28], ["Si", -10.63, -0.66, -5.49], ["Si", -11.89, -2.81, -3.31], ["Si", -5.9, 0.64, -14.28], ["Si", -10.74, -3.47, -5.49], ["Si", -14.24, -1.31, -9.87], ["Si", -6.0, -4.77, -7.69], ["Si", -3.52, -4.75, -12.04], ["Si", -4.71, -6.92, -9.87], ["Si", -13.11, -3.52, -7.77], ["Si", -15.35, -3.46, -11.98], ["Si", -14.25, -1.32, -3.31], ["Si", -3.57, -0.79, -14.2], ["Si", -3.52, -4.77, -5.49], ["Si", -2.42, -2.81, -16.5], ["Si", -10.64, 0.61, -14.29], ["Si", -15.48, -3.46, -5.49], ["Si", -4.67, -1.41, -9.95], ["Si", -8.37, -0.68, -7.7], ["Si", -5.85, -0.7, -12.08], ["Si", -7.13, -2.82, -9.88], ["Si", -3.5, -3.45, -7.69], ["Si", -5.98, -3.46, -12.08], ["Si", -4.74, -1.32, -3.29], ["Si", -5.98, 3.48, -14.26], ["Si", -5.88, -0.66, -5.49], ["Si", -7.13, -2.83, -3.28], ["Si", -1.15, 0.65, -14.26], ["Si", -5.99, -3.45, -5.49], ["Si", -7.05, 2.83, -9.9], ["Si", -10.71, 3.46, -7.69], ["Si", -8.24, 3.44, -12.09], ["Si", -9.47, 1.31, -9.89], ["Si", -5.87, 0.66, -7.7], ["Si", -8.34, 0.65, -12.08], ["Si", -7.1, 2.81, -3.3], ["Si", -10.68, 3.47, -1.08], ["Si", -8.23, 3.47, -5.49], ["Si", -9.48, 1.32, -3.29], ["Si", -5.88, 0.65, -1.09], ["Si", -8.34, 0.66, -5.5], ["Si", -11.87, 2.8, -9.89], ["Si", -3.62, -0.66, -7.7], ["Si", -1.16, -0.68, -12.08], ["Si", -2.45, -2.71, -9.95], ["Si", -10.63, 0.67, -7.7], ["Si", -13.15, 0.69, -12.1], ["Si", -11.84, 2.81, -3.29], ["Si", -3.61, -0.66, -1.09], ["Si", -1.13, -0.66, -5.49], ["Si", -2.37, -2.8, -3.29], ["Si", -8.24, 4.78, -14.27], ["Si", -13.1, 0.65, -5.49], ["Si", -2.42, 2.82, -9.86], ["Si", -5.83, 3.5, -7.77], ["Si", -3.63, 3.47, -12.0], ["Si", -4.74, 1.32, -9.88], ["Si", -1.13, 0.66, -7.68], ["Si", -3.6, 0.63, -12.06], ["Si", -9.48, -9.54, -9.88], ["Si", -13.07, -8.82, -7.7], ["Si", -10.62, -8.85, -12.09], ["Si", -4.75, 1.32, -3.3], ["Si", -1.12, 0.66, -1.11], ["Si", -3.6, 0.66, -5.48], ["Si", -11.84, -5.41, -16.48], ["Si", -15.44, -4.73, -14.25], ["Si", -12.98, -4.75, -18.66], ["Si", -7.04, 5.42, -9.86], ["Si", -10.74, -7.55, -14.36], ["Si", -5.83, 4.77, -11.99], ["Si", -11.96, -5.47, -9.83], ["Si", -15.4, -4.73, -7.7], ["Si", -13.12, -4.73, -11.97], ["Si", -14.15, -6.85, -9.86], ["Si", -10.62, -7.56, -7.67], ["Si", -13.09, -7.57, -12.1], ["Si", -9.45, 6.94, -9.87], ["Si", -8.34, -8.89, -14.26], ["Si", 1.25, 3.45, -12.07], ["Si", 0.0, 1.32, -9.88], ["Si", -8.24, 4.79, -7.69], ["Si", -10.74, 4.76, -12.08], ["Si", -16.51, -5.4, -9.87], ["Si", -8.36, -8.86, -7.67], ["Si", -5.86, -8.89, -12.08], ["Si", -7.08, -11.01, -9.88], ["Si", -15.29, -7.49, -7.68], ["Si", -10.71, 4.78, -5.48], ["Si", -14.28, -1.27, -16.42], ["Si", -5.87, -4.75, -14.34], ["Si", -6.0, -8.87, -5.42], ["Si", -4.74, -6.88, -16.46], ["Si", -12.96, -3.42, -14.24], ["Si", -15.46, -3.43, -18.66], ["Si", -7.09, -5.44, -16.49], ["Si", -10.73, -4.72, -14.28], ["Si", -8.24, -4.76, -18.68], ["Si", -9.51, -6.92, -16.49], ["Si", -5.87, -7.56, -14.26], ["Si", -1.22, 4.78, -12.08], ["Nb", -15.46, -6.14, -5.45], ["Nb", -9.46, -4.12, -16.49], ["Nb", -10.68, -6.13, -12.08], ["Nb", -8.31, -6.18, -7.68], ["Nb", -7.09, -8.23, -9.89], ["Nb", -10.64, -6.17, -5.45], ["Nb", -5.95, -2.05, -14.27], ["Nb", -13.07, -2.02, -12.07], ["Nb", -10.73, -2.08, -7.69], ["Nb", -9.55, -4.13, -9.87], ["Nb", -13.06, -2.08, -5.52], ["Nb", -8.32, 2.04, -14.29], ["Nb", -7.14, -0.02, -16.46], ["Nb", -5.92, -6.18, -12.06], ["Nb", -3.56, -6.17, -7.66], ["Nb", -5.94, -6.15, -5.51], ["Nb", -1.22, -2.06, -14.31], ["Nb", -11.88, 0.02, -16.49], ["Nb", -8.3, -2.06, -12.05], ["Nb", -5.94, -2.05, -7.69], ["Nb", -4.76, -4.12, -9.86], ["Nb", -8.31, -2.06, -5.48], ["Nb", -3.55, 2.04, -14.26], ["Nb", -4.75, -4.1, -3.29], ["Nb", -10.69, 2.03, -12.09], ["Nb", -8.27, 2.06, -7.7], ["Nb", -7.11, -0.04, -9.88], ["Nb", -10.66, 2.06, -5.49], ["Nb", -8.29, 2.08, -1.09], ["Nb", -7.12, -0.01, -3.3], ["Nb", -13.04, 2.06, -7.69], ["Nb", -11.88, 0.04, -9.9], ["Nb", -3.55, -2.06, -5.48], ["Nb", -10.66, 6.17, -14.27], ["Nb", -11.86, 0.0, -3.29], ["Nb", -5.92, 2.03, -12.1], ["Nb", -3.55, 2.05, -7.66], ["Nb", -2.36, 0.0, -9.87], ["Nb", -5.93, 2.06, -5.51], ["Nb", -10.66, -10.29, -7.69], ["Nb", -2.36, 0.0, -3.29], ["Nb", -8.27, 6.17, -12.06], ["Nb", -13.03, -6.12, -14.25], ["Nb", -15.41, -6.18, -12.09], ["Nb", -11.85, -8.21, -9.89], ["Nb", -1.2, 2.07, -12.06], ["Nb", -10.66, 6.18, -7.69], ["Nb", -9.45, 4.12, -9.89], ["Nb", -1.19, 2.06, -5.49], ["Nb", -17.76, -6.16, -7.7], ["Nb", -9.47, 4.14, -3.28], ["Nb", -5.91, -6.19, -18.69], ["Nb", -3.58, -6.15, -14.22], ["Nb", -14.2, -4.07, -16.47], ["Nb", -10.65, -6.12, -18.7], ["Nb", -8.3, -6.17, -14.29], ["Nb", -7.12, -8.24, -16.46]]}, "run_times": ["relaxations with the learned potential PET-MAD, and not DFT, 4 runs (183 to 189 atoms): 21 to 33 s each on 4 vCPUs (AMD EPYC, Intel Xeon).", "PBEsol relaxation, in VASP, 4 runs (183 to 189 atoms): 319 to 2,653 s each on 32 vCPUs (AMD EPYC).", "r²SCAN single point with optical matrix elements, in VASP, 6 runs (183 to 189 atoms): 1,211 to 3,140 s each on 32 vCPUs (AMD EPYC, Intel Xeon).", "PBEsol single point with optical matrix elements, in VASP, 6 runs (183 to 189 atoms): 906 to 1,901 s each on 32 vCPUs (AMD EPYC).", "LDA single point with optical matrix elements, in VASP, 6 runs (183 to 189 atoms): 868 to 1,727 s each on 32 vCPUs (AMD EPYC, Intel Xeon)."]}